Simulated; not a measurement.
{"formula": "Sr3GaN3", "space_group": "P6_3/m", "property": "shifts of the vibrations at Γ with pressure", "method": {"name": "harmonic modes at Γ, from force constants by perturbation theory in r²SCAN, in cells with 2% less and more volume, with the shape and atoms relaxed", "program": "The DFT code, with our own scripts for the modes and their slopes", "known_error": "In our tests on 14 insulators without moments, half of 62 measured slopes, all under 10 cm⁻¹ per GPa, were met within 0.4, and nine in ten within 1.1."}, "notes": ["A Grüneisen parameter is −d ln ν/d ln V, and a slope is that times the frequency over the bulk modulus, both at zero pressure and 0 K.", "In our tests, two codes' Grüneisen parameters differed by up to 0.15 for lines above 170 cm⁻¹, and mostly by up to 0.4 for those from 90 to 150, and none under 90 was compared. For a line near 90 cm⁻¹ that pressure softens fast, they were −5.9 and −4.4.", "Polar modes are taken at their transverse frequencies."], "structure": {"cell": {"a": 7.57, "c": 5.408}, "sites": [["Sr", "6h", 0.358, 0.0719, 0.25], ["Ga", "2c", "1/3", "2/3", 0.25], ["N", "6h", 0.0956, 0.693, 0.25]], "relaxed_in": "r²SCAN", "starting_structure": "a measured one from the Crystallography Open Database"}, "values": {"highest_mode_slope_cm-1_per_GPa": 7.2, "highest_mode_gruneisen_parameter": 0.82, "least_gruneisen_parameter_of_modes_from_50_cm-1": 0.0, "modes": [{"frequency_cm-1": 104, "symmetry": "Bu", "allowed_in": "neither Raman nor infrared", "gruneisen_parameter": 1.4, "slope_cm-1_per_GPa": 2.2, "kinetic_energy_and_motion": "Sr 97%"}, {"frequency_cm-1": 106, "symmetry": "E2g", "allowed_in": "Raman", "gruneisen_parameter": 0.2, "slope_cm-1_per_GPa": 0.4, "kinetic_energy_and_motion": "Sr 92%"}, {"frequency_cm-1": 119, "symmetry": "E1g", "allowed_in": "Raman", "gruneisen_parameter": 1.1, "slope_cm-1_per_GPa": 2.0, "kinetic_energy_and_motion": "Sr 100%"}, {"frequency_cm-1": 120, "symmetry": "E2g", "allowed_in": "Raman", "gruneisen_parameter": 0.4, "slope_cm-1_per_GPa": 0.7, "kinetic_energy_and_motion": "Sr 56%, Ga 34%"}, {"frequency_cm-1": 132, "symmetry": "E2u", "allowed_in": "neither Raman nor infrared", "gruneisen_parameter": 1.0, "slope_cm-1_per_GPa": 1.9, "kinetic_energy_and_motion": "Sr 98%"}, {"frequency_cm-1": 134, "symmetry": "Bg", "allowed_in": "neither Raman nor infrared", "gruneisen_parameter": 0.0, "slope_cm-1_per_GPa": 0.1, "kinetic_energy_and_motion": "Ga 74%, Sr 23%; shifts GaN₃ groups"}, {"frequency_cm-1": 135, "symmetry": "Ag", "allowed_in": "Raman", "gruneisen_parameter": 1.8, "slope_cm-1_per_GPa": 3.6, "kinetic_energy_and_motion": "Sr 98%"}, {"frequency_cm-1": 139, "symmetry": "E1u", "allowed_in": "infrared", "gruneisen_parameter": 1.1, "slope_cm-1_per_GPa": 2.3, "kinetic_energy_and_motion": "Sr 88%"}, {"frequency_cm-1": 146, "symmetry": "Au", "allowed_in": "infrared", "gruneisen_parameter": 1.6, "slope_cm-1_per_GPa": 3.6, "kinetic_energy_and_motion": "Ga 65%, Sr 27%; shifts GaN₃ groups"}, {"frequency_cm-1": 161, "symmetry": "Ag", "allowed_in": "Raman", "gruneisen_parameter": 0.7, "slope_cm-1_per_GPa": 1.6, "kinetic_energy_and_motion": "Sr 98%"}, {"frequency_cm-1": 173, "symmetry": "Bg", "allowed_in": "neither Raman nor infrared", "gruneisen_parameter": 2.13, "slope_cm-1_per_GPa": 5.5, "kinetic_energy_and_motion": "Sr 76%, Ga 19%"}, {"frequency_cm-1": 176, "symmetry": "Bu", "allowed_in": "neither Raman nor infrared", "gruneisen_parameter": 0.94, "slope_cm-1_per_GPa": 2.5, "kinetic_energy_and_motion": "Sr 95%"}, {"frequency_cm-1": 208, "symmetry": "E2g", "allowed_in": "Raman", "gruneisen_parameter": 1.91, "slope_cm-1_per_GPa": 5.9, "kinetic_energy_and_motion": "Sr 49%, Ga 36%"}, {"frequency_cm-1": 210, "symmetry": "E1u", "allowed_in": "infrared", "gruneisen_parameter": 1.44, "slope_cm-1_per_GPa": 4.5, "kinetic_energy_and_motion": "Ga 45%, Sr 40%, N 15%; shifts GaN₃ groups"}, {"frequency_cm-1": 242, "symmetry": "E2u", "allowed_in": "neither Raman nor infrared", "gruneisen_parameter": 1.62, "slope_cm-1_per_GPa": 5.8, "kinetic_energy_and_motion": "N 98%; turns GaN₃ groups"}, {"frequency_cm-1": 270, "symmetry": "E1g", "allowed_in": "Raman", "gruneisen_parameter": 1.42, "slope_cm-1_per_GPa": 5.7, "kinetic_energy_and_motion": "N 100%; turns GaN₃ groups"}, {"frequency_cm-1": 279, "symmetry": "Au", "allowed_in": "infrared", "gruneisen_parameter": 0.97, "slope_cm-1_per_GPa": 4.0, "kinetic_energy_and_motion": "N 82%, Ga 16%; bends GaN₃ groups"}, {"frequency_cm-1": 299, "symmetry": "Bu", "allowed_in": "neither Raman nor infrared", "gruneisen_parameter": 1.12, "slope_cm-1_per_GPa": 5.0, "kinetic_energy_and_motion": "N 93%; turns GaN₃ groups"}, {"frequency_cm-1": 327, "symmetry": "Ag", "allowed_in": "Raman", "gruneisen_parameter": 1.13, "slope_cm-1_per_GPa": 5.5, "kinetic_energy_and_motion": "N 96%; turns GaN₃ groups"}, {"frequency_cm-1": 335, "symmetry": "Bg", "allowed_in": "neither Raman nor infrared", "gruneisen_parameter": 0.8, "slope_cm-1_per_GPa": 4.0, "kinetic_energy_and_motion": "N 92%; bends GaN₃ groups"}, {"frequency_cm-1": 379, "symmetry": "E1u", "allowed_in": "infrared", "gruneisen_parameter": 0.76, "slope_cm-1_per_GPa": 4.3, "kinetic_energy_and_motion": "N 86%; bends GaN₃ groups"}, {"frequency_cm-1": 415, "symmetry": "E2g", "allowed_in": "Raman", "gruneisen_parameter": 0.68, "slope_cm-1_per_GPa": 4.2, "kinetic_energy_and_motion": "N 90%; bends GaN₃ groups"}, {"frequency_cm-1": 548, "symmetry": "E2g", "allowed_in": "Raman", "gruneisen_parameter": 0.95, "slope_cm-1_per_GPa": 7.7, "kinetic_energy_and_motion": "N 83%, Ga 16%; stretches Ga–N antisymmetrically"}, {"frequency_cm-1": 567, "symmetry": "E1u", "allowed_in": "infrared", "gruneisen_parameter": 0.9, "slope_cm-1_per_GPa": 7.6, "kinetic_energy_and_motion": "N 86%; stretches Ga–N antisymmetrically"}, {"frequency_cm-1": 589, "symmetry": "Ag", "allowed_in": "Raman", "gruneisen_parameter": 0.83, "slope_cm-1_per_GPa": 7.2, "kinetic_energy_and_motion": "N 100%; stretches Ga–N symmetrically"}, {"frequency_cm-1": 593, "symmetry": "Bu", "allowed_in": "neither Raman nor infrared", "gruneisen_parameter": 0.82, "slope_cm-1_per_GPa": 7.2, "kinetic_energy_and_motion": "N 100%; stretches Ga–N symmetrically"}], "bulk_modulus_GPa": 67, "percent_change_of_axes_for_1_percent_of_volume": {"a": 0.36, "c": 0.27}}, "ground_state": {"method": "r²SCAN", "program": "dft", "energy_above_hull_meV_per_atom": 0, "magnetic_order": "none"}, "notes_on_the_results": {"notes": ["A separate calculation of its harmonic spectrum, by frozen waves, found no imaginary mode at its own wavevectors.", "The remaining notes are on the crystal's structure and ground state.", "At its size, the gap in r²SCAN is typically 20 to 40% too narrow, by our tests, and can be under half the real one."]}, "run_times": {"this_property": ["r²SCAN relaxation in a fixed cell, 7 runs (14 atoms, 175 k-points): from 6 s (1 step) to 12 s (4 steps) on 16 vCPUs (AMD EPYC), summing to 60 s.", "r²SCAN DFPT Γ-point phonons with their ground state, 3 runs (14 atoms, 96 k-points): 31 to 35 s each on 16 vCPUs (AMD EPYC), summing to 98 s.", "Together these used 42 vCPU-minutes."]}}